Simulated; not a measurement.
{"formula": "Y2Ni4Ge3Sb", "space_group": "P-4m2", "property": "electric field gradients and quadrupole couplings", "method": {"name": "r²SCAN", "program": "our DFT code", "known_error": "In our tests on 74 crystals, 83 quadrupole couplings of various elements lay typically 10% from the measured ones, and within 25% four times in five, though small ones can be far off."}, "notes": ["The gradients are for atoms at rest. Vzz is the tensor's principal value of largest size. A coupling is the size of eQVzz/h, for the isotope's tabulated quadrupole moment Q (Stone, IAEA, INDC(NDS)-0833, 2021). A site's number counts its element's sites in the structure's order.", "Spin–orbit coupling is left out, which can move the gradients at and beside Sb. In our tests it moved some heavy elements' by next to nothing, and Bi's in Bi₂Se₃ by over half."], "caution": "Some of these results are doubtful; see the notes after them.", "structure": {"cell": {"a": 4.127, "c": 9.763}, "sites": [["Y", "2g", 0, 0.5, 0.2331], ["Ni", "1a", 0, 0, 0], ["Ni", "1b", 0.5, 0.5, 0], ["Ni", "2g", 0, 0.5, 0.6375], ["Ge", "1c", 0.5, 0.5, 0.5], ["Ge", "2g", 0, 0.5, 0.8765], ["Sb", "1d", 0, 0, 0.5]], "relaxed_in": "r²SCAN", "starting_structure": "a calculated one from the Alexandria database"}, "values": {"sites": {"Y": {"Vzz_1e21_V_per_m2": 2.85, "asymmetry": 0.22}, "Ni1": {"Vzz_1e21_V_per_m2": null}, "Ni2": {"Vzz_1e21_V_per_m2": null}, "Ni3": {"Vzz_1e21_V_per_m2": -1.65, "asymmetry": 0.07, "isotope": "61Ni", "quadrupole_coupling_size_MHz": 6.46, "highest_NQR_line_MHz": 3.23}, "Ge1": {"Vzz_1e21_V_per_m2": -10.1, "asymmetry": 0.0, "isotope": "73Ge", "quadrupole_coupling_size_MHz": 48.1, "highest_NQR_line_MHz": 8.01}, "Ge2": {"Vzz_1e21_V_per_m2": 0.23, "asymmetry": 0.5, "isotope": "73Ge", "quadrupole_coupling_size_MHz": 1.1, "highest_NQR_line_MHz": 0.18}, "Sb": {"Vzz_1e21_V_per_m2": -16.7, "asymmetry": 0.0, "Vzz_axis": "along c", "isotope": "121Sb", "quadrupole_coupling_size_MHz": 220, "highest_NQR_line_MHz": 65.9}}}, "ground_state": {"method": "r²SCAN", "program": "our DFT code", "energy_above_hull_meV_per_atom": 76, "magnetic_order": "none"}, "notes_on_the_results": {"notes": ["In 10²¹ V/m², Vzz comes out as +0.12 (asymmetry 0.00) at Ni1 and under 0.005 in size at Ni2. That isn't given as a value, since it changes much with the k-points.", "By Löwdin's projections, Sb's p orbital along the axis of Vzz holds 1.32 electrons, and the two across it 1.08 each on average. These counts move charge from anions to cations, so they compare only between sites with like neighbours, and to about 0.03 electron. In our tests such counts followed large changes of a gradient, but not always those of about 10%.", "The gradient at Ni3 is less sure than the known error says. In our repeats of gradients over 0.3 × 10²¹ V/m² that passed our other checks, our DFT code's and VASP's sizes differed by over a quarter at 17 of 48 sites of Ni and 12 of 44 of Ir, against 4% of all others.", "At Y, Ni3, Ge1 and Ge2, a coarser mesh of k-points may change the gradient by up to a quarter, or by 0.04 × 10²¹ V/m² where it is small."]}, "run_times": {"this_property": ["Our DFT code, r²SCAN single point with electric field gradients (10 atoms, 2,352 k-points): 38 s on 16 vCPUs (AMD EPYC).", "Our DFT code, r²SCAN single point with electric field gradients (10 atoms, 1,152 k-points): 58 s on 4 vCPUs (AMD EPYC).", "Our DFT code, r²SCAN single point (10 atoms, 576 k-points): 48 s on 4 vCPUs (AMD EPYC).", "Together these used 17 vCPU-minutes."]}}